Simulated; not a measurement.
{"film": "hydrogenated amorphous silicon, with 10% H", "gas": "Ar", "method": "Plane-wave PAW DFT in VASP 6.6.1, at Γ, in fixed periodic cells with one neutral molecule or atom of the gas. The learned potential PET-MAD-S 1.6, with D3, proposed the sites and paths, and chose the optimiser's steps. Any structure here was then relaxed on r²SCAN+rVV10's own forces, with a cutoff of 400 eV and VASP's standard PAW datasets for most non-metals. Those settings also gave the vibrations, and leave multiple bonds such as N₂'s about 1% too long. Energies are single points at those structures, with more accurate datasets and a cutoff of 600 eV, in r²SCAN+rVV10, rev-vdW-DF2, PBE0-D3(BJ) and r²SCAN. The last lacks long-range dispersion, and any of them may prefer another site or path than the first's. Spin is assumed to be absent. Energies have no zero-point or thermal term, unless they say so.", "cells": "The film is modelled by 6 periodic cells, with no surface, which were chosen from 20 for a low energy, a wide gap and few dangling bonds. First learned NEP potentials quenched them from the melt at a median of about 20 K/ps and a chosen density, with springs against gas molecules, and the learned PET-MAD-S 1.6 annealed those. r²SCAN, in an earlier build of our DFT code, then aged each by keeping whichever of over 100 local disturbances lowered it, and r²SCAN+rVV10 relaxed it to zero stress. This case tried 5 of them, with their atoms relaxed again in VASP.", "check_against_measurements": "This case has no verdict of its own. r²SCAN+rVV10's medians, with zero-point energy, were compared with measurements by marks that were set beforehand. For He, Ne, H₂, O₂, Ar and N₂ in plain, melt-quenched amorphous SiO₂ they're 0.07 eV from silica glass's heats of solution on average, and five bind too strongly. That passes the mark of 0.1 eV, but is 64% of their mean size, so it shows little more than that they're small. SiO₂ of ordinary density that was built by bond switching does the same.", "known_errors": "These are in r²SCAN+rVV10, with percentages of the values' mean size. A case's cells scatter by 0.12 eV (33%) on average, as a standard deviation, so a median of five is itself rough. In cells of 22 films, nearly all of light elements, eight k-points, relaxing at the final settings, or single points in a second code (our DFT code) each moved the value by at most 0.006 eV (under 2%) on average, as did eight copies of the cell with one molecule, in the learned potential. A harder search from another seed found a site more than 0.05 eV lower in 1 of 30 cells, by 0.38 eV (57% of that one).", "film_alone": {"atoms_in_a_cell": {"H": 12, "Si": 108}, "density_g_per_cm3": 2.16, "median_gap_at_Γ_eV": {"r²SCAN+rVV10": 1.17, "rev-vdW-DF2": 1.01, "PBE0-D3(BJ)": 2.23, "r²SCAN": 1.18}}, "definitions": "A cell's energy of solution is that of moving one molecule or atom from the vacuum to the lowest site found in that cell, and is negative where it binds. The gas has to stay whole, with no new covalent bond, though it may bind to a metal's ion, and H₂O, NH₃, HF and H₂ to any cation. The potential relaxed it from dozens of starts in each cell, and r²SCAN+rVV10 from the lowest few of those. A real film also has rare sites that cells so small lack, which could hold the first of a gas more tightly. The gas's vibrations are harmonic, with the film held. One whose force constant is negative or under 0.05 eV/Å² is listed as soft, and is raised to that wherever it's used. The film's strain energy is that of its atoms as they stand, with the gas taken away, minus the relaxed film's. Two of the film's atoms count as bonded up to 0.33 Å beyond their covalent radii's sum, but not a metal to a metal, Si or Ge, nor two cations that only share an edge. A bond is listed as broken or made only if their distance also changes by more than 0.5 Å.", "cells_with_a_value": 5, "median_energy_of_solution_eV": {"r²SCAN+rVV10": 0.08, "rev-vdW-DF2": 0.11, "PBE0-D3(BJ)": 0.05, "r²SCAN": 0.3}, "methods_with_dispersion_agree": {"on_the_sign": true, "spread_eV": 0.06, "as_a_percent_of_r²SCAN+rVV10's": 75}, "r²SCAN+rVV10's_median_with_the_gas's_zero-point_energy_eV": 0.1, "by_cell": {"cell 1": {"energy_above_the_free_gas_eV": {"r²SCAN+rVV10": 0.08, "rev-vdW-DF2": 0.11, "PBE0-D3(BJ)": 0.05, "r²SCAN": 0.3}, "r²SCAN+rVV10": {"zero-point_energy_above_the_free_gas's_eV": 0.02, "gas's_wavenumbers_per_cm": [40, 90, 150], "nearest_contacts_Å": "Ar···H 2.47, Ar···H 2.63, Ar···H 2.76, Ar···Si 3.06, Ar···H 3.24, Ar···H 3.65", "gas's_Bader_charge": -0.04, "from_its_centre_to_the_untouched_film's_nearest_atom_Å": 2.31, "film's_largest_move_Å": "H 0.19", "film's_strain_energy_eV": 0.08, "film's_bonds_changed": "none", "film's_atoms_within_4_Å_of_that_centre": "H -2.12 -0.46 -1.18; H 0.19 -0.87 -2.47; H -2.25 -1.00 1.26; Si 2.42 0.96 1.59; H -0.29 -2.82 1.56; H 2.86 0.58 -2.20; Si 0.91 1.10 3.39; H 1.65 -3.23 -0.65; Si -3.57 -0.15 -1.05; Si 2.57 2.70 -0.04; Si -0.59 -0.51 -3.68; Si -2.57 -0.76 2.69; Si -1.58 3.17 -1.47; Si 3.37 -1.12 1.45; Si -2.21 3.05 0.85; Si -0.56 -0.66 3.84"}}, "cell 2": {"energy_above_the_free_gas_eV": {"r²SCAN+rVV10": 0.57, "rev-vdW-DF2": 0.53, "PBE0-D3(BJ)": 0.48, "r²SCAN": 0.81}, "r²SCAN+rVV10": {"zero-point_energy_above_the_free_gas's_eV": 0.02, "gas's_wavenumbers_per_cm": [70, 130, 190], "nearest_contacts_Å": "Ar···Si 2.98, Ar···Si 3.09, Ar···Si 3.24, Ar···Si 3.24, Ar···Si 3.26, Ar···Si 3.27", "gas's_Bader_charge": -0.08, "from_its_centre_to_the_untouched_film's_nearest_atom_Å": 2.83, "film's_largest_move_Å": "Si 0.15", "film's_strain_energy_eV": 0.12, "film's_bonds_changed": "none", "film's_atoms_within_4_Å_of_that_centre": "Si 0.24 -2.97 0.09; Si -1.23 2.75 -0.71; Si -2.37 1.02 -1.95; Si 2.84 1.55 0.12; Si 1.14 2.98 -0.68; Si -0.91 -2.37 2.06; Si 2.35 0.94 2.33; Si -2.49 -0.58 2.38; Si 2.56 -2.41 -0.04; Si -3.17 -1.16 -1.25; Si -1.56 -2.92 -1.50; Si 3.62 -0.46 -0.96; Si 0.45 2.28 2.98; Si -0.60 1.06 -3.59; Si -1.90 1.69 2.87"}}, "cell 3": {"energy_above_the_free_gas_eV": {"r²SCAN+rVV10": -0.23, "rev-vdW-DF2": -0.22, "PBE0-D3(BJ)": -0.21, "r²SCAN": 0.0}, "r²SCAN+rVV10": {"zero-point_energy_above_the_free_gas's_eV": 0.01, "gas's_wavenumbers_per_cm": [50, 70, 100], "nearest_contacts_Å": "Ar···H 2.65, Ar···H 2.82, Ar···H 3.13, Ar···H 3.32, Ar···Si 3.46, Ar···H 3.48", "gas's_Bader_charge": -0.03, "from_its_centre_to_the_untouched_film's_nearest_atom_Å": 2.57, "film's_largest_move_Å": "H 0.09", "film's_strain_energy_eV": 0.01, "film's_bonds_changed": "none", "film's_atoms_within_4_Å_of_that_centre": "H -0.64 -2.44 0.81; H -2.00 0.63 1.89; H -0.40 -1.55 -2.69; H 1.47 -2.21 1.98; Si 2.72 1.41 -1.60; H -2.18 -2.15 -1.64; H -2.94 -1.11 1.59; Si 0.94 2.46 -2.66; Si 0.43 2.38 2.89; H -3.75 0.64 0.35; Si -1.37 2.94 -2.04; Si -0.71 -0.57 -3.75; Si -1.88 1.70 2.93; Si 2.89 -2.14 1.50"}}, "cell 4": {"energy_above_the_free_gas_eV": {"r²SCAN+rVV10": 0.16, "rev-vdW-DF2": 0.18, "PBE0-D3(BJ)": 0.13, "r²SCAN": 0.38}, "r²SCAN+rVV10": {"zero-point_energy_above_the_free_gas's_eV": 0.02, "gas's_wavenumbers_per_cm": [80, 90, 160], "nearest_contacts_Å": "Ar···H 2.48, Ar···H 2.72, Ar···H 2.90, Ar···H 2.90, Ar···Si 3.27, Ar···Si 3.44", "gas's_Bader_charge": -0.05, "from_its_centre_to_the_untouched_film's_nearest_atom_Å": 2.19, "film's_largest_move_Å": "H 0.30", "film's_strain_energy_eV": 0.1, "film's_bonds_changed": "none", "film's_atoms_within_4_Å_of_that_centre": "H 0.74 0.96 -2.17; H -2.10 -1.33 1.12; H 2.63 -0.40 1.16; H -2.16 0.81 -1.77; Si -1.88 -0.87 2.52; Si 0.93 0.03 -3.32; Si 2.27 -0.30 2.61; Si -0.19 2.76 2.13; Si 0.32 -1.43 3.20; Si 0.61 3.55 -0.08; Si 0.76 -2.28 -2.71; Si 1.07 -3.43 -0.47; H -2.33 -2.88 -0.79; H 3.24 1.86 -0.75; Si -2.04 1.40 2.95; Si 0.33 -3.43 1.95"}}, "cell 5": {"energy_above_the_free_gas_eV": {"r²SCAN+rVV10": -0.14, "rev-vdW-DF2": -0.13, "PBE0-D3(BJ)": -0.14, "r²SCAN": 0.08}, "r²SCAN+rVV10": {"zero-point_energy_above_the_free_gas's_eV": 0.01, "gas's_wavenumbers_per_cm": [40, 70, 110], "nearest_contacts_Å": "Ar···H 2.63, Ar···H 2.69, Ar···H 2.80, Ar···H 2.80, Ar···H 3.15, Ar···H 3.29", "gas's_Bader_charge": -0.03, "from_its_centre_to_the_untouched_film's_nearest_atom_Å": 2.48, "film's_largest_move_Å": "H 0.18", "film's_strain_energy_eV": 0.03, "film's_bonds_changed": "none", "film's_atoms_within_4_Å_of_that_centre": "H -2.18 -1.47 -0.07; H 2.59 0.62 0.37; H 0.25 2.71 0.65; H 0.30 -2.08 1.84; H 2.76 -1.14 1.00; H -0.19 1.70 2.82; H -1.99 -1.11 2.75; H -2.66 2.18 0.95; Si 0.79 -1.74 -3.20; Si -0.71 1.85 -3.23; Si -3.42 -1.39 -0.90; Si 3.35 1.82 -0.06; Si 0.28 3.79 -0.39"}}}, "run_times": ["r²SCAN+rVV10 relaxation and vibrations of the free gas, in VASP (1 atoms): 98 s on 16 vCPUs (Intel Xeon).", "single points in r²SCAN+rVV10, then rev-vdW-DF2, then r²SCAN, then PBE0-D3(BJ), in VASP, 16 runs (1 to 121 atoms): 177 to 3,375 s each on 16 vCPUs (AMD EPYC, Intel Xeon).", "r²SCAN+rVV10 relaxation of the film alone, in VASP, 10 runs (120 atoms): 241 to 1,100 s each on 16 vCPUs (AMD EPYC, Intel Xeon).", "the search for sites and paths with the learned potential PET-MAD-S 1.6, 5 runs (121 atoms): 1,259 to 7,063 s each on 16 vCPUs (AMD EPYC).", "r²SCAN+rVV10 relaxation of the gas at a site, in VASP, 12 runs (121 atoms): 224 to 954 s each on 16 vCPUs (AMD EPYC, Intel Xeon).", "r²SCAN+rVV10 search for the saddle at a top, in VASP, 39 runs (121 atoms): 391 to 6,751 s each on 16 vCPUs (AMD EPYC, Intel Xeon).", "r²SCAN+rVV10 relaxations from both sides of the highest top, in VASP, 7 runs (121 atoms): 1,387 to 4,130 s each on 16 vCPUs (AMD EPYC, Intel Xeon).", "single points in r²SCAN+rVV10, in VASP, 10 runs (120 atoms): 264 to 575 s each on 16 vCPUs (AMD EPYC, Intel Xeon).", "r²SCAN+rVV10 vibrations of the gas in the held film, in VASP, 10 runs (121 atoms): 604 to 1,882 s each on 16 vCPUs (AMD EPYC, Intel Xeon)."]}